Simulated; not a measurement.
{"formula": "NaCuF4", "space_group": "Cmc2_1", "property": "effective masses", "method": {"name": "r²SCAN without spin–orbit coupling or phonons, as the bare bands' conductivity masses, averaged over each edge's carriers at 300 K", "program": "The DFT code and BoltzTraP2 26.3.1"}, "notes": ["A carrier's mass is the harmonic mean over directions.", "The distance to the next band is the least at one k-point, among the states within 0.1 eV of the edge.", "The moments are held in their order, which a real crystal may have lost at 300 K. Another order, even of nearly the same energy, can halve or double a heavy mass.", "Values are capped at 50 mₑ. A heavier mass is only rough, and the interpolation's noise can make it far too light.", "The remaining notes are on the crystal's structure and ground state.", "r²SCAN can choose the wrong magnetic order, or give one to a crystal that really has none."], "caution": "Some of these results are doubtful; see the notes after them.", "values": {"electron_mass_mₑ": 3.5, "electron_masses_by_direction_mₑ": {"along a": 1.7, "along c": 4.3, "along b": 23}, "electron_density_of_states_mass_mₑ": 5.7, "effective_density_of_conduction_states_at_300_K_per_cm3": 3.4e+20, "distance_to_the_next_conduction_band_of_its_spin_eV": 0.01, "hole_mass_mₑ": 10, "hole_masses_by_direction_mₑ": {"along c": 3.8, "along b": 48, "along a": "over 50"}, "hole_density_of_states_mass_mₑ": 15, "effective_density_of_valence_states_at_300_K_per_cm3": 1.4e+21, "distance_to_the_next_valence_band_of_its_spin_eV": 0.0}, "structure": {"cell": {"a": 3.764, "b": 14.806, "c": 5.297}, "sites": [["Na", "4a", 0, 0.1823, 0], ["Cu", "4a", 0, 0.413, 0.0413], ["F", "4a", 0, 0.0875, 0.5501], ["F", "4a", 0, 0.3099, 0.2411], ["F", "4a", 0, 0.3414, 0.7569], ["F", "4a", 0, 0.4791, 0.351]], "relaxed_in": "r²SCAN", "starting_structure": "a calculated one from the Alexandria database"}, "ground_state": {"method": "r²SCAN", "program": "dft", "energy_above_hull_meV_per_atom": 0, "magnetic_order": "antiferromagnetic"}, "notes_on_the_results": {"notes": ["Holes: 3.82 mₑ along c, 47.5 along b and 190 along a, with a harmonic mean of 10.4. Their density-of-states mass, with all bands and valleys, is 14.6 mₑ. At the edge's own wavevector, the next band of its spin lies 0.03 eV lower. Among the states within 0.1 eV of the edge, that vertical distance falls to zero.", "The gap of these bands, 1.59 eV, is well under HSE06's, 3.62, but HSE06 can overstate the gaps of such compounds, so either may be the nearer.", "The magnetic cell is twice as large as the crystal's primitive cell. That folds the bands, so the next band can be the same one, brought from another wavevector.", "The remaining notes are on the crystal's structure and ground state.", "Without a U, the gap in r²SCAN of a compound with moments on an open d shell can be several times too narrow."], "on_the_method": {"known_error": "We have no test on magnets or on bands as narrow as its electrons' and holes', whose masses depend strongly on the functional, and whose real carriers often hop as small polarons."}}, "run_times": {"this_property": ["r²SCAN single point with band energies, 7 runs (24 atoms, 128 k-points, spin-polarised): from 19 s (bands at 2 k-points) to 3.8 min (bands at 320 k-points) on 16 vCPUs (Intel Xeon), summing to 12 min.", "BoltzTraP2, band interpolation and Boltzmann transport (24 atoms, 20 bands, 653 irreducible k-points): 46 s on 4 vCPUs (AMD EPYC).", "Together these used 3.4 vCPU-hours."]}}